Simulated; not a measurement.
{"molecule": "Cu(acac)(C2Me2)", "what": "The cross section and rate for the ionisation of (acetylacetonato)(2-butyne)copper by electrons, with its polarisability, in the gas", "formula": "C9H13CuO2", "ligands": {"acac": "acetylacetonato", "C2Me2": "2-butyne"}, "about": "Each species is calculated as one molecule in vacuum, in its lowest form found. Molecules are chosen to fill series, and some have never been made.", "series": ["The ions of Cu(C2Me2)X, in the gas", "The ions of Cu(acac)L (L neutral), in the gas"], "method": {"structure": "The lowest form found of the neutral, a singlet, from starts that the learned potential OrbMol-v2 proposed. It was relaxed in ωB97X-D3(BJ), in PySCF.", "cross_section": "The binary-encounter-Bethe (BEB) model of Kim and Rudd (Phys. Rev. A 50, 3954), a formula with no fitted constant, on the binding and kinetic energies of Hartree–Fock orbitals from PySCF 2.15.1. Those are in def2-TZVP. The level with the largest share (96%) of the orbital that ωB97X-D3(BJ)'s ion lacks is moved to ωB97M-V's vertical ionisation energy, as is any that lies above that, and the others keep Hartree–Fock's energies, which are often too deep. The rates depend strongly on those levels, so they're rougher than the peak. It's the total over all the ions that a collision gives, but leaves out excitation followed by autoionisation. Orbitals of like energies are listed together. Atoms beyond Ne have that basis uncontracted, and SBKJC core potentials, after Huo and Kim (Chem. Phys. Lett. 319, 576). Ionisation from those cores is left out.", "on_G₀W₀'s_levels": "The same sum, on ωB97X-D3(BJ)'s orbitals in that basis, with their binding energies from PySCF's G₀W₀ (density-fitted, by analytic continuation), and with no level moved. Each estimates a band of the photoelectron spectrum, without spin–orbit coupling, though beyond about 20 eV a real band often breaks up into satellites. Levels that DFT puts deeper than 40 eV only keep DFT's energies, and are marked so. A level's make-up is Löwdin's, in the free atoms' orbitals.", "dipole_and_polarisability": "ωB97M-V without its VV10 term, in PySCF, with all electrons in x2c-TZVPPall and diffuse functions. The polarisability is the electronic part alone, from the dipole in small static fields."}, "checks_against_measurements": ["On 1 measured peak cross section of a transition metal's compound, BEB on Hartree–Fock's levels is off by 0.30 Å² (2.0%), but that is too few to judge. BEB on G₀W₀'s levels is off by 9.7%.", "The rates, and the cross sections away from the peak, aren't checked.", "On 23 measured first photoelectron bands of transition metals' compounds (mostly closed shells), G₀W₀ is off by a mean of 0.25 eV (2.6%) and at most 0.7 eV, which passes the limit of 5% that was set beforehand. Their deeper levels aren't checked.", "On 16 measured polarisabilities (of hydrides, halides, three metallocenes and OsO4), ωB97M-V is off by a mean of 0.31 Å³ (3.6%), which passes the limit of 6% that was set beforehand, as do its trends. It had no case like this one, so this counts as unchecked."], "vertical_ionisation_energy_eV": {"ωB97M-V": 7.87, "PBE0-D3(BJ)": 7.65, "r²SCAN-D4": 7.43, "B2GP-PLYP-D3(BJ)": 8.02}, "Hartree–Fock_orbitals_[binding_eV,kinetic_eV,electrons]": [[8.4, 40.7, 2, "moved to the ionisation energy"], [9.7, 127.9, 2], [10.2, 61.5, 2], [10.7, 85.3, 2], [11.8, 86.9, 2], [12.3, 140.4, 4], [12.9, 221.9, 2], [13.2, 118.2, 2], [13.8, 162.7, 4], [14.2, 139.4, 2], [14.4, 40.5, 2], [14.8, 51.2, 2], [14.9, 44.0, 2], [15.7, 44.1, 2], [15.8, 28.3, 2], [15.8, 32.0, 4], [16.2, 32.3, 4], [16.6, 29.0, 2], [16.6, 43.5, 2], [17.4, 40.6, 2], [17.8, 52.7, 2], [18.3, 43.2, 2], [19.3, 55.3, 2], [21.3, 46.9, 2], [25.4, 39.5, 4], [27.2, 38.1, 4], [28.2, 44.1, 2], [29.6, 43.2, 2], [36.6, 70.0, 4], [91.8, 137.5, 6], [140.5, 72.2, 2], [306.1, 435.9, 18], [558.2, 794.4, 4]], "BEB_cross_section_Å²": {"8 eV": 0.024, "10 eV": 0.448, "12 eV": 1.17, "15 eV": 2.68, "20 eV": 7.1, "30 eV": 14.7, "50 eV": 22.1, "70 eV": 24.5, "100 eV": 24.8, "200 eV": 21.2, "500 eV": 13.3, "1000 eV": 8.35}, "its_peak": {"eV": 89, "Å²": 24.9}, "BEB_rate_coefficient_for_Maxwellian_electrons_m³_per_s": {"kT = 2 eV": {"value": 6.7e-16, "with_the_methods'_highest_and_lowest_ionisation_energies": [6.3e-16, 8.2e-16]}, "kT = 3 eV": {"value": 4.5e-15, "with_the_methods'_highest_and_lowest_ionisation_energies": [4.3e-15, 5e-15]}, "kT = 5 eV": {"value": 2.8e-14, "with_the_methods'_highest_and_lowest_ionisation_energies": [2.7e-14, 2.9e-14]}, "kT = 10 eV": {"value": 1.5e-13, "with_the_methods'_highest_and_lowest_ionisation_energies": [1.5e-13, 1.5e-13]}}, "on_G₀W₀'s_levels": {"G₀W₀_levels_[binding_eV,kinetic_eV,electrons,make-up]": [[8.0, 59.9, 2, "55% C 2p, 35% O 2p"], [8.1, 127.1, 2, "46% O 2p, 29% Cu 3d"], [8.8, 183.7, 2, "61% Cu 3d, 25% C 2p"], [9.0, 128.2, 2, "54% C 2p, 37% Cu 3d"], [9.3, 228.8, 4, "82% Cu 3d"], [10.2, 143.1, 2, "46% Cu 3d, 27% C 2p"], [10.3, 89.8, 2, "49% O 2p, 25% C 2p"], [10.8, 138.3, 2, "50% Cu 3d, 40% C 2p"], [11.5, 101.5, 2, "45% C 2p, 31% Cu 3d"], [12.0, 69.2, 2, "51% O 2p, 25% C 2p"], [12.6, 48.6, 2, "41% C 2p, 32% O 2p"], [13.3, 40.3, 2, "54% C 2p, 30% H 1s"], [13.4, 47.8, 2, "47% C 2p, 21% H 1s"], [14.0, 31.5, 2, "54% C 2p, 35% H 1s"], [14.1, 47.2, 2, "49% C 2p, 36% O 2p"], [14.8, 29.6, 8, "60% C 2p, 26% H 1s"], [15.1, 27.1, 2, "68% C 2p, 25% H 1s"], [15.1, 38.2, 2, "78% C 2p"], [15.3, 30.5, 2, "70% C 2p, 22% H 1s"], [15.7, 37.4, 2, "56% C 2p"], [15.9, 53.6, 2, "41% O 2p, 38% C 2p"], [16.5, 41.5, 2, "57% C 2p"], [17.1, 53.7, 2, "41% O 2p, 20% C 2p"], [18.8, 47.2, 2, "41% C 2p, 26% C 2s"], [22.2, 40.6, 4, "40% C 2s, 34% C 2p"], [23.5, 40.8, 2, "48% C 2s, 22% H 1s"], [24.0, 37.5, 2, "53% C 2s, 25% H 1s"], [24.1, 45.0, 2, "53% C 2s, 22% C 2p"], [25.3, 43.6, 2, "76% C 2s"], [30.8, 70.6, 4, "57% O 2s"], [78.8, 137.3, 6, "100% Cu 3p", "DFT's"], [122.6, 72.0, 2, "99% Cu 3s", "DFT's"], [280.1, 435.4, 18, "99% C 1s", "DFT's"], [522.2, 793.8, 4, "100% O 1s", "DFT's"]], "BEB_cross_section_Å²": {"10 eV": 0.607, "12 eV": 1.65, "15 eV": 3.89, "20 eV": 9.84, "30 eV": 18.8, "50 eV": 27.0, "70 eV": 29.4, "100 eV": 29.5, "200 eV": 24.9, "500 eV": 15.6, "1000 eV": 9.73}, "its_peak": {"eV": 85, "Å²": 29.7}, "BEB_rate_coefficient_for_Maxwellian_electrons_m³_per_s": {"kT = 2 eV": 9.1e-16, "kT = 3 eV": 6.2e-15, "kT = 5 eV": 3.7e-14, "kT = 10 eV": 1.9e-13}, "agreement": "Its first level, at 8.00 eV, is 2% above ωB97M-V's vertical ionisation energy. Its peak is 19% above that on Hartree–Fock's levels, and its rate at kT = 3 eV is 39% above theirs."}, "in_ωB97M-V": {"dipole_moment_D": 1.25, "mean_polarisability_Å³": 21.3}, "atoms_in_ωB97X-D3(BJ)_Å": "Cu 0.000 0.000 0.000; C 1.189 2.695 -3.019; C 0.360 2.023 -1.944; O 0.900 1.011 -1.401; C -0.910 2.558 -1.638; C -1.813 2.065 -0.673; C -3.135 2.779 -0.485; O -1.634 1.059 0.080; H 0.689 3.565 -3.464; H 1.414 1.960 -3.807; H 2.151 3.009 -2.583; H -1.223 3.437 -2.202; H -3.216 3.112 0.561; H -3.954 2.065 -0.663; H -3.252 3.643 -1.153; C 2.408 -1.873 0.122; C 1.072 -1.526 0.646; C 0.001 -1.501 1.281; C -1.111 -1.791 2.210; H 2.357 -2.079 -0.958; H 2.807 -2.762 0.635; H 3.107 -1.036 0.265; H -0.880 -2.675 2.825; H -2.039 -1.978 1.652; H -1.292 -0.933 2.873", "run_times": ["ωB97X-D3(BJ) relaxations of a neutral species, with its vibrations, and its single points in four functionals and with spin–orbit coupling, and its ions at that structure, its Hartree–Fock orbitals and its dipole in small fields, in PySCF (25 atoms): 1,546 s on 16 vCPUs (Intel Xeon).", "ωB97X-D3(BJ) single points of a neutral and its cation, with the neutral's Hartree–Fock orbitals and G0W0 levels, in PySCF (25 atoms): 406 s on 16 vCPUs (AMD EPYC)."]}